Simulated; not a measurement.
{"material": "amorphous B₇₀Si₁₆Al₁₄ oxide", "nominal_atomic_percent": {"Al": 5.43, "B": 27.13, "O": 61.24, "Si": 6.2}, "how_its_cells_were_made": "The learned potential PET-MAD-S 1.6 cooled 6 melts of about 98 atoms (starting temperature 3200 to 3800 K) at 87 to 100 K/ps, with its pressure corrected to DFT's, to 45% of their starting temperature, and then to 300 K in a few ps. VASP, in r²SCAN+rVV10 without spin, then relaxed each glass's atoms and volume at 0 K. Springs kept the hot anions from pairing. So fast a quench leaves more disorder than a real glass has, and the composition may really crystallise or unmix.", "cell": "Number 4 of 6. One cell's values scatter about the glass's.", "atoms_in_the_cell": {"Al": 5, "B": 27, "O": 60, "Si": 6}, "structure": {"method": "A learned potential's quench, last relaxed in r²SCAN+rVV10 by our DFT code.", "cubic_cell_side_angstrom": 10.946, "positions_angstrom": {"Al": [[4.22, 0.87, 5.81], [10.91, 1.95, 7.8], [9.46, 3.8, 10.04], [6.48, 1.95, 4.76], [10.58, 10.31, 9.47]], "B": [[3.41, 3.62, 10.44], [5.42, 8.5, 3.1], [5.14, 5.11, 6.28], [9.68, 7.67, 8.89], [0.6, 6.54, 0.35], [8.68, 9.22, 2.24], [5.11, 9.8, 9.94], [9.39, 10.51, 6.98], [6.92, 10.71, 6.27], [8.18, 6.22, 10.0], [0.29, 5.85, 2.7], [5.22, 2.59, 0.95], [8.85, 2.56, 1.61], [2.57, 0.96, 8.02], [0.98, 3.59, 0.64], [6.49, 9.11, 0.97], [7.09, 8.55, 5.04], [3.36, 6.87, 6.39], [8.86, 1.2, 10.47], [1.66, 2.47, 2.86], [1.18, 7.25, 9.04], [0.19, 1.79, 4.96], [7.03, 4.75, 4.68], [8.77, 4.83, 2.92], [9.53, 8.26, 5.73], [9.14, 7.32, 0.81], [4.26, 2.33, 3.14]], "O": [[1.03, 6.17, 1.58], [7.2, 3.45, 4.95], [9.99, 0.53, 10.6], [1.25, 9.87, 9.91], [5.87, 2.43, 8.73], [10.01, 1.03, 4.71], [9.31, 8.06, 1.94], [3.59, 3.72, 9.07], [10.5, 7.33, 5.51], [0.95, 5.94, 3.88], [7.8, 0.84, 9.69], [10.9, 7.15, 8.48], [4.18, 8.75, 3.58], [9.54, 8.96, 9.24], [8.13, 4.89, 10.11], [5.54, 8.53, 1.74], [5.09, 3.8, 6.73], [8.7, 2.46, 0.21], [8.58, 6.83, 8.84], [2.18, 3.58, 10.94], [6.21, 9.38, 10.61], [5.99, 0.83, 6.16], [9.9, 9.43, 6.34], [9.23, 9.97, 3.24], [7.95, 7.01, 0.23], [5.85, 1.57, 0.31], [3.26, 10.58, 5.2], [4.51, 3.55, 0.32], [10.25, 6.89, 0.12], [1.17, 1.95, 4.0], [3.64, 1.74, 7.3], [2.85, 10.58, 7.97], [10.26, 0.22, 7.85], [6.01, 5.49, 5.29], [1.49, 6.69, 10.27], [8.25, 7.95, 5.38], [5.34, 2.57, 2.35], [7.46, 0.78, 3.99], [7.62, 9.67, 1.5], [6.48, 9.52, 5.81], [4.64, 2.0, 4.45], [6.53, 8.22, 3.85], [0.4, 2.3, 6.17], [2.09, 6.44, 6.11], [8.44, 3.68, 2.24], [3.89, 9.21, 9.96], [9.27, 1.45, 2.22], [9.83, 2.92, 8.65], [5.29, 0.01, 9.2], [1.74, 8.47, 4.51], [1.55, 1.59, 8.53], [3.02, 2.38, 2.63], [10.85, 4.12, 0.07], [3.8, 8.13, 6.09], [4.26, 5.96, 6.86], [2.18, 7.98, 8.41], [7.87, 5.39, 3.79], [8.12, 0.07, 6.83], [9.94, 5.43, 2.63], [0.86, 3.06, 1.93]], "Si": [[4.56, 3.01, 8.01], [2.53, 9.41, 9.1], [6.24, 1.21, 9.72], [1.06, 7.08, 5.03], [8.98, 0.59, 3.55], [3.23, 9.02, 4.85]]}}, "density": {"method": "The volume that VASP's r²SCAN+rVV10 gave after the learned potential's quench.", "known_error": "It was 4% from the measured density (root mean square) in 45 oxide glasses and dense films.", "g_per_cm3": 1.97}, "thermal_conductivity": {"method": "Calculated by the harmonic theory of Allen and Feldman, in r²SCAN+rVV10 without spin, by our plane-wave PAW DFT code. That relaxed the cell's atoms again at its volume, to 0.003 eV/Å, and found its force constants by perturbation theory, at 500 eV and Γ. They were interpolated to 4×4×4 wavevectors, with the long-ranged forces of the Born charges. A mode's diffusivity sums its couplings to the others by the heat flux, and we gave that sum's delta function a Gaussian's standard deviation of 2 meV, which is four spacings of the lower half of the modes. The modes have Bose–Einstein statistics, and the structure is frozen at every temperature. Anharmonicity, the long free paths of sound waves, any electrons' heat and a film's interfaces are left out.", "known_error": "It usually reads low, and it failed its check on films. For about 55 bulk oxide glasses at room temperature, it gave a median 0.8 of the measured value, and 0.65 to 1.1 for eight in ten. About a quarter of those were measured as diffusivities, which we multiplied by our own heat capacities. For 19 oxide and nitride films the median was 0.8 too, but that range was 0.5 to 1.6, and it predicted the changes between one laboratory's films no better than assuming none. In–Zn and In–Ga–Zn oxides read 0.45 to 0.75, and no oxide of Hf or Zr could be checked. Other temperatures are nearly unchecked, and the cold values can be much lower still, as Si₃N₄'s was at 100 K.", "at_300_k_w_per_m_k": 0.609, "along_x_y_and_z_at_300_k_w_per_m_k": [0.707, 0.477, 0.645], "by_temperature_w_per_m_k": {"100 K": 0.298, "150 K": 0.402, "200 K": 0.484, "250 K": 0.552, "300 K": 0.609, "400 K": 0.701, "500 K": 0.768, "600 K": 0.818}}, "dielectric_response": {"method": "Perturbation theory in r²SCAN+rVV10 by our DFT code, on a shifted 2×2×2 mesh, with the ions' part from the harmonic modes at Γ. One soft mode can dominate that part in a cell.", "known_error": "These weren't themselves checked against measurements. In 356 oxide cells both constants were a median 2% above those of a method in VASP, whose static constant erred by about 25% against measured oxides. That one was 1.6 to 1.8 times too high for five of nine films with much La or Zr, and only 0.4 to 0.6 of the four highest measured constants, those of Nb₂O₅, SrTa₂O₆, LaLuO₃ and a bismuth borate.", "electronic_dielectric_constant": 2.16, "static_dielectric_constant": 3.79, "mean_born_charges_e": {"Al": 2.65, "B": 2.28, "O": -1.57, "Si": 3.21}}, "run_times": ["r²SCAN+rVV10 relaxation, perturbation theory with a field and Allen–Feldman sums in our DFT code (98 atoms): 319 s on 16 vCPUs (AMD EPYC)."]}